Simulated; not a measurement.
{"formula": "Ca2InBiSb", "space_group": "P2_1/m", "property": "band gap", "method": {"name": "HSE06, without phonons or spin–orbit coupling, but for the values that name the coupling", "program": "dft", "known_error": "In our tests HSE06 closed several narrow gaps, of up to 0.3 eV, and an optical one of 0.75 eV. A zero can also be false where the real crystal has a lower symmetry."}, "values": {"band_gap_eV": 0.0, "band_gap_with_spin_orbit_eV": 0.0}, "structure": {"cell": {"a": 8.662, "b": 4.512, "c": 8.73, "beta": 116.11}, "sites": [["Ca", "2e", 0.037, 0.25, 0.3213], ["Ca", "2e", 0.5726, 0.25, 0.7089], ["In", "2e", 0.6152, 0.25, 0.0837], ["Bi", "2e", 0.1488, 0.25, 0.9937], ["Sb", "2e", 0.7237, 0.25, 0.4408]], "relaxed_in": "r²SCAN+rVV10", "starting_structure": "a calculated one from the Alexandria database"}, "ground_state": {"method": "r²SCAN+rVV10", "program": "dft", "energy_above_hull_meV_per_atom": 32, "band_gap_eV": 0.0, "band_gap_with_spin_orbit_eV": 0.0, "magnetic_order": "none"}, "notes_on_the_results": {"notes": ["When HSE06 is made self-consistent with spin–orbit coupling, there is still no gap."]}, "run_times": {"this_property": ["HSE06 single point with band energies (10 atoms, 54 k-points, bands at 8 k-points): 31 s on 16 vCPUs (AMD EPYC).", "r²SCAN+SOC single point with band energies (10 atoms, 100 k-points, with a search for the band edges over many further k-points): 22 s on 16 vCPUs (AMD EPYC).", "HSE06+SOC single point with band energies (10 atoms, 54 k-points, bands at 2 k-points): 2.4 min on 32 vCPUs (AMD EPYC).", "r²SCAN single point (10 atoms, 32 k-points): 9 s on 4 vCPUs (AMD EPYC).", "r²SCAN single point (10 atoms, 288 k-points): 9 s on 16 vCPUs (AMD EPYC).", "r²SCAN single point with band energies (10 atoms, 144 k-points, bands at 213 k-points): 20 s on 16 vCPUs (AMD EPYC).", "Together these used 1.7 vCPU-hours."]}}